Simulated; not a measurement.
{"formula": "SnSbSe2Br", "space_group": "P2_1/m", "property": "Mössbauer parameters", "of": {"nucleus": "119Sn"}, "method": {"name": "r²SCAN+rVV10", "program": "dft", "known_error": "In our tests its isomer shifts missed 27 measured ones by 0.12 mm/s on average, and its splittings were typically a quarter off, and too large for tin(II)."}, "notes": ["The parameters are for atoms at rest. Velocities are for the γ ray of 23.87 keV. The splitting has the sign of eQVzz, for the excited level's tabulated quadrupole moment Q of −132 mb (Stone, IAEA, INDC(NDS)-0833, 2021).", "The isomer shift is against CaSnO₃ or SnO₂, from the density at the nucleus by a straight line that is fitted to the measured shifts of 27 sites. How well it ranks similar crystals hasn't been tested.", "Spin–orbit coupling is left out, which can move the gradients at and beside Sn and Sb. In our tests it moved some heavy elements' by next to nothing, and Bi's in Bi₂Se₃ by over half.", "The remaining notes are on the crystal's structure and ground state.", "Without spin–orbit coupling, a narrow gap in r²SCAN+rVV10 of a compound of Sb, Te, Hg or Tl can be too wide as well as too narrow."], "caution": "The crystal's structure or ground state is in some doubt; see the notes after the results.", "values": {"sites": {"Sn": {"isomer_shift_mm_per_s": 3.59, "quadrupole_splitting_mm_per_s": 0.78, "Vzz_1e21_V_per_m2": -9.28, "asymmetry": 0.25, "Vzz_axis": "at 38° to its shortest bond (to Se)"}}}, "structure": {"cell": {"a": 8.462, "b": 4.105, "c": 8.693, "beta": 96.31}, "sites": [["Sn", "2e", -0.0518, 0.25, 0.2548], ["Sb", "2e", 0.6482, 0.25, 0.6364], ["Se", "2e", 0.1891, 0.25, 0.5012], ["Se", "2e", 0.8692, 0.25, 0.8665], ["Br", "2e", 0.5051, 0.25, 0.1945]], "relaxed_in": "r²SCAN+rVV10", "starting_structure": "a calculated one from the Alexandria database"}, "ground_state": {"method": "r²SCAN+rVV10", "program": "dft", "energy_above_hull_meV_per_atom": 52, "magnetic_order": "none"}, "notes_on_the_results": {"notes": ["By Löwdin's projections, Sn's valence shell holds 1.88 s and 1.73 p electrons, of which the p orbital along the axis of Vzz holds 0.65 electrons, and the two across it 0.54 each on average. These counts move charge from anions to cations, so they compare only between sites with like neighbours, and to about 0.03 electron. In our tests an imbalance of under 0.2 electron followed the gradient poorly. In a few test crystals an s electron was worth about +3.6 mm/s of shift, and a p electron −0.4.", "The remaining notes are on the crystal's structure and ground state.", "The crystal's relaxation moved far from the starting structure."]}, "run_times": {"this_property": ["r²SCAN+rVV10 single point with electric field gradients (10 atoms, 140 k-points): 11 s on 16 vCPUs (Intel Xeon).", "r²SCAN+rVV10 single point (10 atoms, 140 k-points): 21 s on 16 vCPUs (Intel Xeon).", "Together these used 8.5 vCPU-minutes."]}}